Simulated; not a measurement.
{"formula": "Ti4Pt3Cu4", "space_group": "Immm", "property": "electric field gradients and quadrupole couplings", "method": {"name": "r²SCAN", "program": "dft", "known_error": "These runs use the DFT code's usual PAW data, as the ground state did."}, "notes": ["The gradients are for atoms at rest. Vzz is the tensor's principal value of largest size. A coupling is the size of eQVzz/h, for the isotope's tabulated quadrupole moment Q (Stone, IAEA, INDC(NDS)-0833, 2021). A site's number counts its element's sites in the structure's order.", "Spin–orbit coupling is left out, which can move the gradients at and beside Pt. In our tests it moved some heavy elements' by next to nothing, and Bi's in Bi₂Se₃ by over half.", "The gradients are those of the magnetic state, whose order, uneven filling of the orbitals or slight distortion can give a site a gradient or an asymmetry that the structure's symmetry forbids. Where it makes a site's atoms differ, the largest is given. An NQR line leaves out the hyperfine field of that order, which would split it."], "caution": "Some of these results are doubtful; see the notes after them.", "values": {"sites": {"Ti1": {"Vzz_1e21_V_per_m2": -1.05, "asymmetry": 0.8, "isotope": "49Ti", "quadrupole_coupling_size_MHz": 6.29, "highest_NQR_line_MHz": 1.26}, "Ti2": {"Vzz_1e21_V_per_m2": -0.78, "asymmetry": 0.52, "isotope": "49Ti", "quadrupole_coupling_size_MHz": 4.67, "highest_NQR_line_MHz": 0.973}, "Pt1": {"Vzz_1e21_V_per_m2": 7.89, "asymmetry": 0.22, "Vzz_axis": "along a (towards a neighbouring Pt)"}, "Pt2": {"Vzz_1e21_V_per_m2": 13.7, "asymmetry": 0.27, "Vzz_axis": "along b"}, "Cu1": {"Vzz_1e21_V_per_m2": 0.31, "asymmetry": 0.34, "isotope": "63Cu", "quadrupole_coupling_size_MHz": 1.65, "highest_NQR_line_MHz": 0.841}, "Cu2": {"Vzz_1e21_V_per_m2": 1.9, "asymmetry": 0.05, "isotope": "63Cu", "quadrupole_coupling_size_MHz": 10.1, "highest_NQR_line_MHz": 5.06}}}, "structure": {"cell": {"a": 2.792, "b": 3.726, "c": 29.869}, "sites": [["Ti", "4i", 0, 0, 0.1833], ["Ti", "4i", 0, 0, 0.4511], ["Pt", "2a", 0, 0, 0], ["Pt", "4i", 0, 0, 0.3615], ["Cu", "4i", 0, 0, 0.0927], ["Cu", "4i", 0, 0, 0.2692]], "relaxed_in": "r²SCAN", "starting_structure": "a calculated one from the Alexandria database"}, "ground_state": {"method": "r²SCAN", "program": "dft", "energy_above_hull_meV_per_atom": 31, "magnetic_order": "antiferromagnetic", "kind_of_order_is_decided_in_this_method": false}, "notes_on_the_results": {"notes": ["By Löwdin's projections in the DFT code, Pt1's d orbitals hold 8.90 electrons, and dxy + dx²−y² − (dxz + dyz)/2 − dz² is +0.07, with z along the axis of Vzz; Pt2's d orbitals hold 8.97 electrons, and dxy + dx²−y² − (dxz + dyz)/2 − dz² is −0.01, with z along the axis of Vzz. These counts move charge from anions to cations, so they compare only between sites with like neighbours, and to about 0.03 electron. A positive imbalance makes Vzz more positive, but uneven p orbitals, which aren't counted, often outweigh it.", "The gradient at Pt1 and Pt2 is what is left of large parts that cancel.", "At Ti1, Ti2, Cu1 and Cu2, a coarser mesh of k-points may change the gradient by up to a quarter, or by 0.04 × 10²¹ V/m² where it is small.", "We haven't compared a gradient at Pt1 and Pt2 with measurement, so the known error doesn't cover it.", "Where the asymmetry is near 1, Vzz's sign and axis say little.", "The remaining notes are on the crystal's structure and ground state.", "The magnetic order is undecided, since the lowest states are too close to rank with confidence. DFT often gives a metal weak moments that the real one lacks, so this one's may not be real."]}, "run_times": {"this_property": ["r²SCAN single point with electric field gradients (22 atoms, 684 k-points, spin-polarised): 2.9 min on 16 vCPUs (Intel Xeon).", "r²SCAN single point with electric field gradients on a coarser k-mesh as a check (22 atoms, 280 k-points, spin-polarised): 2.2 min on 16 vCPUs (Intel Xeon).", "r²SCAN single point (22 atoms, 324 k-points, spin-polarised): 4.0 min on 16 vCPUs (AMD EPYC).", "Together these used 2.4 vCPU-hours."]}}